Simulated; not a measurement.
{"formula": "Si", "space_group": "Fd-3m", "property": "a first look at the mean thermal expansion and, from orthorhombic up, each axis's", "method": {"name": "quasi-harmonic phonons in a learned potential, starting from the crystal as relaxed in r²SCAN", "program": "the learned potential PET-OMat", "settings": {"potential": "PET-OMat"}, "run_in": "PET-OMat", "by_quantity": ["bulk modulus: PET-OMat, Reuss's bound at 300 K, on a structure that the potential relaxed and DFT didn't", "Grüneisen parameter, linear thermal expansion: PET-OMat, quasi-harmonic to first order, on a structure that the potential relaxed and DFT didn't, at 300 K", "heat capacity: PET-OMat, quasi-harmonic to first order, at constant pressure, on a structure that the potential relaxed and DFT didn't, at 300 K", "mean linear thermal expansion: PET-OMat, quasi-harmonic to first order, on a structure that the potential relaxed and DFT didn't"], "in_general": "The potential, not DFT, relaxes the crystal, whose phonons are calculated with it pulled and pushed. Grüneisen's relation gives the expansion, at the volume of 0 K. A potential's phonons can change erratically with strain. Which axis expands most is often wrong. The potential gives the forces and stresses. Our own scripts relax the crystal and take its compliance and force constants by finite differences, phonopy interpolates those, and the scripts sum over the modes.", "caveats": ["This first-order formula was chosen here over the full quasi-harmonic one because it matched measured expansions better, and this crystal may have been among those compared."]}, "notes": ["Thermal expansion, quasi-harmonic to first order, in the learned potential PET-OMat, which learned PBE. The potential itself relaxed the crystal, to 20.43 Å³ per atom, and every value here is for that structure, which DFT didn't relax. The phonons are on a dense mesh, with the crystal pulled and pushed a little. It leaves out electrons, spins, defects, melting and other changes of phase, and any anharmonicity beyond the modes' shift with strain."], "values": {"mean_linear_thermal_expansion_at_300_K_by_a_learned_potential_in_10⁻⁶/K": 2.4, "mean_linear_thermal_expansion_from_300_to_1000_K_by_a_learned_potential_in_10⁻⁶/K": 3.4, "mean_Grüneisen_parameter_at_300_K_by_a_learned_potential": 0.38, "thermal_pressure_coefficient_at_300_K_by_a_learned_potential_in_MPa/K": 0.61, "Reuss_bulk_modulus_at_300_K_by_a_learned_potential_in_GPa": "85.0 (and 86.5 at 0 K without vibrations)", "heat_capacity_at_constant_pressure_at_300_K_by_a_learned_potential_in_J/(K·mol_of_atoms)": 20.0, "thermal_expansion_along_a_at_300_K_by_a_learned_potential_in_10⁻⁶/K": 2.4, "thermal_expansion_along_b_at_300_K_by_a_learned_potential_in_10⁻⁶/K": 2.4, "thermal_expansion_along_c_at_300_K_by_a_learned_potential_in_10⁻⁶/K": 2.4}, "structure": {"origin_choice": 2, "cell": {"a": 5.444}, "sites": [["Si", "8a", 0.125, 0.125, 0.125]], "relaxed_in": "r²SCAN", "starting_structure": "a measured one from the Crystallography Open Database"}, "notes_on_the_results": {"notes": ["At 300 K the mean linear coefficient is 2.4 × 10⁻⁶/K. The mean coefficient is −0.6 at 100 K, 1.2 at 200 K, 3.0 at 400 K, 3.3 at 500 K, 3.6 at 700 K, 3.8 at 1000 K and 3.9 at 1300 K, and averages 3.4 from 300 to 1000 K. The modes and the stiffness are kept as at 0 K, so a real crystal's coefficient usually rises further when hot.", "At 300 K the coefficient is the mean Grüneisen parameter, 0.38, times the heat capacity, 1.62 J/(K cm³), over three times the bulk modulus, 85.2 GPa by Reuss's bound, all at the volume that zero-point motion gives at 0 K. The first two multiply to the thermal pressure coefficient, by which the pressure rises at fixed volume: 0.61 MPa/K.", "The lowest third of the modes, at 156 cm⁻¹ on average, have a Grüneisen parameter of −0.64, and add −1.6 × 10⁻⁶/K to the mean coefficient. For the middle third (359 cm⁻¹) those are 0.91 and 1.9, and for the highest (470 cm⁻¹) 1.21 and 2.1.", "Modes with a negative Grüneisen parameter, which stiffen as the crystal swells, take 1.8 × 10⁻⁶/K from the mean coefficient, which is 43% of what the rest adds. They lie at 152 cm⁻¹ on average.", "Zero-point motion changes the static crystal's volume by +0.47%, and warming to 300 K by a further +0.05%. That takes the bulk modulus from the static crystal's 86.5 GPa to 85.0. The heat capacity at 300 K is 20.0 J/(K·mol of atoms) at constant volume, and 20.0 at constant pressure."]}, "run_times": {"this_calculation": ["The learned potential PET-OMat, relaxation (2 atoms): 12 s on 4 vCPUs (AMD EPYC).", "The learned potential PET-OMat, relaxation, and quasi-harmonic phonons in supercells (2-atom unit cell): 38 s on 4 vCPUs (AMD EPYC).", "Together these used 3.3 vCPU-minutes."]}}